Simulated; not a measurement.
{"step": "C2H5* → CH3* + CH2*", "face": "HfSi(210)", "about": "Part of a network of reactions for the thermal atomic layer deposition of HfSi on itself. The slab was cut from the crystal at rev-vdW-DF2's lattice (a = 6.878, b = 3.778, c = 5.234 Å), and is 6.0 Å thick, with its lowest 42% of atoms held and Si outermost. In rev-vdW-DF2 it had the lowest surface energy of 39 endings of 9 low-index faces that aren't polar, each in its smallest cell, at chemical potentials midway between those of the film's equilibria with its two neighbouring solids. In rev-vdW-DF2's tests of this slab with Cl, CO and an adatom, a finer k-mesh than the energies' moved an energy of adsorption by up to 0.004 eV (0.2%), a wider cell (where the site was the same) by 0.009 eV (0.5%), and more held layers by 0.07 eV (4.1%), where the percentages are of those energies' mean size.", "method": "Plane-wave PAW DFT in our DFT code. rev-vdW-DF2 made the structures and vibrations, from starts that learned potentials proposed, and r²SCAN+rVV10, optB88-vdW and RPBE are single points on those structures. optB88-vdW is close kin to rev-vdW-DF2, so their agreement shows little, and RPBE has no dispersion, so it binds large fragments too weakly. A star marks what is adsorbed. Each fragment is alone in its cell on a clean face, where a film that grows is crowded and rough. Energies are electronic, with no zero-point energy unless they say so. The slab is Hf24Si24, with its lowest 20 atoms held, in a cell of 1.07 nm² by 22.5 Å, with a dipole correction. Its k-mesh is 2×2 shifted for structures and 3×3 for energies, which are extrapolated from a Gaussian smearing of 0.2 eV. Each energy had a search for lower electronic states. rev-vdW-DF2's also tested for a magnet, and the other methods have spin only where it found one. Wavenumbers are with the slab held still, so by the reduced mass the stretch of a bond to one of its atoms is too low, by up to about half where that atom is much the lighter. Reactants and products are each at their lowest found, and apart, from runs that aren't among those timed here. Atoms count as bonded within 1.22 times the sum of their covalent radii plus 0.1 Å, and hollows of different stacking aren't told apart.", "search": "The learned potential PET-MAD began 18 scans and 40 guesses with the bonds half made, and refined the lowest, which it also tried at 24 other places. Another learned potential climbed from 32 copies of the lowest tops. DFT tried 4 of the lowest paths, and a lower one may exist. Moves between sites and conformers are taken to be faster than the step. One calculator jumped between all these structures, which is the likely cause of any warning on its trajectory's energy.", "known_errors": ["Against 15 barriers of small molecules on Ru, Rh, Ir and NiAl, derived from measurements (three are those of functionals that match molecular beams, one of them RPBE), the mean absolute error was 0.41 eV (46% of the mean size) in rev-vdW-DF2, 0.50 (55%) in r²SCAN+rVV10, 0.35 (39%) in optB88-vdW and 0.16 (18%) in RPBE. On average rev-vdW-DF2 put the 7 from the gas 0.56 eV (77%) too low, the 5 splittings on the surface 0.29 eV (31%) too low and the 3 recombinations 0.28 eV (22%) too high. In rev-vdW-DF2, 29 differences between them of over 0.2 eV (0.87 on average) were 58% off, and 86% had the right sign. So rev-vdW-DF2 missed our pass mark (0.2 eV and 25%, with differences under 50% off and 85% right in sign). RPBE met it. Trends between faces are barely tested. No measured case had a halogen, a precursor or a large ligand, or was on Mo or a silicide.", "A random 162 steps were searched again on PET-MAD alone, about three times as hard and from another seed. In rev-vdW-DF2 its top was over 0.1 eV lower (about 14% of a typical barrier) in 24, and that much higher in 11. Only 10 of the lower ones were converged saddles that lead to the products, and those were at most 0.5 eV lower.", "As a test of the program alone, VASP made r²SCAN+rVV10 single points on the same structures for 1099 steps of smaller fragments without spin. Its barriers differed from our DFT code's by a mean 0.004 eV (0.6% of their mean size), and by at most 0.03."], "outcome": "The top is a saddle that was converged on DFT's forces, with a negative curvature along its mode. DFT relaxations from its two sides gave the structures before and after it. Those could stop at 0.05 eV/Å, so either may be a shelf and no true minimum.", "top_above_the_reactants_eV": {"rev-vdW-DF2": 1.31, "r²SCAN+rVV10": 1.36, "optB88-vdW": 1.34, "RPBE": 1.52, "range": "0.21 eV, 15% of their mean size (0.05 eV without RPBE)"}, "reaction_energy_eV": {"rev-vdW-DF2": -0.07, "r²SCAN+rVV10": -0.15, "optB88-vdW": -0.01, "RPBE": 0.28, "range": "0.43 eV, 337% of their mean size (0.14 eV without RPBE)", "signs": "differ, but only by RPBE's"}, "rates": {"about": "By transition-state theory, at kT/h over the highest in free energy of the top and the two sides, with no tunnelling, diffusion or count of equivalent paths. Where two fragments meet, a constant is per site, and is to be multiplied by both coverages. The adsorbate's atoms vibrate harmonically on a rigid slab, with imaginary modes and those under 50 cm⁻¹ raised to that, which understates the entropy of what is loosely bound.", "°C": [200, 300, 400], "forward": {"rev-vdW-DF2_zero_point_change_to_the_top_eV": -0.16, "rev-vdW-DF2_prefactor_over_the_top_at_300_°C_per_s": "6.1e+12", "log10_rate_constant_per_s": {"rev-vdW-DF2": [0.5, 2.7, 4.3], "r²SCAN+rVV10": [-0.1, 2.2, 3.9], "optB88-vdW": [0.1, 2.4, 4.1], "RPBE": [-1.8, 0.8, 2.7], "range": [2.3, 1.9, 1.6], "range_without_RPBE": [0.6, 0.5, 0.4]}}, "backward": {"rev-vdW-DF2_zero_point_change_to_the_top_eV": -0.01, "rev-vdW-DF2_prefactor_over_the_top_at_300_°C_per_s": "2.5e+13", "log10_rate_constant_per_s": {"rev-vdW-DF2": [-1.3, 1.3, 3.2], "r²SCAN+rVV10": [-2.6, 0.2, 2.2], "optB88-vdW": [-1.0, 1.6, 3.4], "RPBE": [0.2, 2.6, 4.2], "range": [2.8, 2.4, 2.0], "range_without_RPBE": [1.6, 1.4, 1.2]}}}, "in_rev-vdW-DF2": {"apart": {"C2H5*": "C to 1 Hf and 1 Si; H to 1 Hf", "CH2*": "C to 2 Hf and 1 Si", "CH3*": "C to 2 Hf and 1 Si; H to 1 Hf (×2)"}, "along_the_path": {"before": {"eV_against_the_top_on_the_structures_mesh": -1.29, "parting_C1–C4_Å": 1.54, "bonded": "C to 2 Hf and 1 Si; H to 1 Hf (×2); C to 1 Hf"}, "top": {"eV_against_the_top_on_the_structures_mesh": 0.0, "parting_C1–C4_Å": 2.22, "bonded": "C to 2 Hf and 1 Si; H to 1 Hf; C to 1 Hf"}, "after": {"eV_against_the_top_on_the_structures_mesh": -0.95, "parting_C1–C4_Å": 3.02, "bonded": "C to 2 Hf and 1 Si; H to 1 Hf; C to 1 Hf"}}, "at_the_top": {"bonds_to_the_slab_Å": {"C1–Si(s)": [1.96], "C1–Hf(s)": [2.43, 2.48], "H2–Hf(s)": [2.1], "C4–Hf(s)": [2.37]}, "own_bonds_Å": {"C1–H2": 1.14, "C1–H3": 1.1, "C4–H5": 1.09, "C4–H6": 1.12, "C4–H7": 1.1}, "bader_charge_e": -1.14, "bader_charges_e": {"C1": -0.93, "H2": -0.03, "H3": 0.07, "C4": -0.32, "H5": 0.03, "H6": 0.01, "H7": 0.02}, "work_function_eV": {"clean": 4.4, "with_it": 4.02}, "d_band_centre_of_the_bonded_atoms_when_clean_eV": 1.42, "largest_move_of_a_slab_atom_Å": 0.2, "wavenumbers_cm-1": "495i 92 155 215 276 291 432 490 590 642 772 947 1079 1341 1381 1477 2517 2755 3009 3016 3086", "structure_Å": "C1 0.00 0.00 1.09; H2 0.52 -1.01 1.23; H3 0.21 0.45 2.07; C4 -1.96 -0.12 2.12; H5 -1.55 -0.93 2.73; H6 -3.02 -0.38 1.87; H7 -1.92 0.85 2.62; Hf(s) 0.87 -1.20 -0.84; Hf(s) -2.09 0.11 -0.24; Si(s) 0.24 1.55 -0.08"}}, "run_times": ["a search for a fragment's poses with the learned potential PET-MAD (55 atoms): 167 s on 16 vCPUs (Intel Xeon).", "a search for a step's saddles with the learned potential PET-MAD (55 atoms): 510 s on 16 vCPUs (AMD EPYC).", "rev-vdW-DF2 search for a saddle and its ends in our DFT code, with the learned potential PET-MAD choosing the steps, 2 runs (55 atoms): 505 to 652 s each on 16 vCPUs (AMD EPYC).", "rev-vdW-DF2 relaxation of a slab in our DFT code (48 atoms): 69 s on 16 vCPUs (Intel Xeon).", "rev-vdW-DF2 single point on a slab in our DFT code, with a search for lower electronic states, 3 runs (48 to 55 atoms): 25 to 445 s each on 16 vCPUs (Intel Xeon).", "r²SCAN+rVV10 single point on a slab in our DFT code, with a search for lower electronic states, 2 runs (48 to 55 atoms): 90 to 109 s each on 16 vCPUs (AMD EPYC).", "optB88-vdW single point on a slab in our DFT code, with a search for lower electronic states, 2 runs (48 to 55 atoms): 50 to 60 s each on 16 vCPUs (AMD EPYC, Intel Xeon).", "RPBE single point on a slab in our DFT code, with a search for lower electronic states, 2 runs (48 to 55 atoms): 24 to 181 s each on 16 vCPUs (AMD EPYC, Intel Xeon).", "searches for saddles and their ends with a learned potential, and not DFT (55 atoms): 17 s on one shared H100.", "rev-vdW-DF2 force constants of an adsorbate by finite differences in our DFT code, 2 runs (55 atoms): 261 to 638 s each on 16 vCPUs (AMD EPYC, Intel Xeon)."]}